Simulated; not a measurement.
{"formula": "CrPd5S", "space_group": "P4/mmm", "property": "altermagnetism and spin splitting", "method": {"name": "r²SCAN", "program": "dft", "known_error": "Its classing of a given order agreed with a second analysis for all 137 antiferromagnets in our tests, so it is as sure as the calculated order and structure."}, "notes": ["In the calculated order, spins are opposed in all of the Cr–Cr pairs at 3.93 Å and in none at 5.56 Å. The real crystal's pattern can be another.", "The remaining notes are on the crystal's structure and ground state.", "r²SCAN can give a metal moments that are too large, or that the real one lacks, and can choose the wrong order."], "structure": {"cell": {"a": 3.93, "c": 6.879}, "sites": [["Cr", "1a", 0, 0, 0], ["Pd", "1c", 0.5, 0.5, 0], ["Pd", "4i", 0, 0.5, 0.2865], ["S", "1d", 0.5, 0.5, 0.5]], "relaxed_in": "r²SCAN", "starting_structure": "a calculated one from the Alexandria database"}, "values": {"is_altermagnet": false, "largest_spin_moment_within_a_sphere_μB": 3.55}, "ground_state": {"method": "r²SCAN", "program": "dft", "energy_above_hull_meV_per_atom": 86, "magnetic_order": "antiferromagnetic"}, "notes_on_the_results": {"notes": ["It isn't an altermagnet, since a translation takes one spin's atoms to the other's, which makes the two spins' bands the same at every k-point. None of the orders that were searched is one."]}}